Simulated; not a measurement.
{"formula": "SrNbO2N", "space_group": "I4cm", "property": "refractive index and optical absorption", "method": {"name": "r²SCAN by independent particles, moved to HSE06's gap, without excitons, local fields, phonons or spin–orbit coupling", "program": "dft", "known_error": "In our tests on 54 crystals with direct gaps over 1.2 eV, it missed the refractive index measured below the gap by 3% on average, while Abbe numbers were about a quarter too high, and absorption near the edge was often only half the measured."}, "notes": ["The onsets share the error of HSE06's gap. In our tests on 25 oxides of early transition metals to which it gave 2 to 4 eV, HSE06 missed the measured gap, mostly an edge of absorption, by 0.4 eV on average, and was usually too wide.", "The remaining notes are on the crystal's structure and ground state.", "The gap in r²SCAN is typically 20 to 30% too narrow, by our tests."], "caution": "The crystal's structure or ground state is in some doubt; see the notes after the results.", "values": {"refractive_index_at_long_wavelengths": 2.29, "electronic_permittivity": 5.23, "refractive_index_at_589_nm": 2.37, "refractive_index_at_589_nm_by_polarisation": {"across c": 2.26, "along c": 2.57}, "birefringence_at_long_wavelengths": 0.281, "birefringence_at_589_nm": 0.312, "abbe_number": 21, "onset_of_direct_absorption_at_1_per_μm_eV": 3.81, "onset_above_band_gap_eV": 1.07, "onset_of_direct_absorption_at_10_per_μm_eV": 4.52, "direct_absorption_at_589_nm_per_μm": 0, "efficiency_of_an_ideal_solar_cell_0.5_μm_thick_by_direct_absorption_percent": 1.3}, "structure": {"cell": {"a": 5.576, "c": 8.633}, "sites": [["Sr", "4b", 0.5, 0, 0], ["Nb", "4a", 0, 0, 0.2378], ["O", "8c", 0.2001, 0.7001, 0.2696], ["N", "4a", 0, 0, 0.0267]], "relaxed_in": "r²SCAN", "starting_structure": "a calculated one from the Alexandria database"}, "ground_state": {"method": "r²SCAN", "program": "dft", "energy_above_hull_meV_per_atom": 17, "magnetic_order": "none"}, "notes_on_the_results": {"notes": ["Every transition is moved up by 0.97 eV, which makes the least direct gap 2.87 eV, as in HSE06. The band gap in HSE06 is 2.74 eV, and without phonons nothing is absorbed between the two.", "The transition across r²SCAN's least direct gap, at Γ, is forbidden or nearly so: its Kane energy 2|p|²/m is under 0.01 eV. The first transition at that point whose mean Kane energy is 1 eV or more lies 1.67 eV higher.", "Direct absorption that is under 1 per μm, but can still matter in a thick piece, begins at the least direct gap of 2.87 eV.", "The polarisations' onsets lie close together: their spread, from where one reaches 1 per μm to where all do, is 0.05 eV.", "Up to 10 eV, the mean ε₂, smoothed by 0.1 eV, has peaks of 11 at 6.2 eV, 7.6 at 7.2 eV and 5.1 at 8.9 eV.", "Sunlight (AM1.5G) offers 3.6 mA/cm² above the band gap of 2.74 eV, of which a film 500 nm thick on a mirror, with no reflection at its front, absorbs 0.6 by direct transitions. With only the radiative loss of a perfect absorber with that gap, a film's efficiency would be 1.3%.", "The remaining notes are on the crystal's structure and ground state.", "The crystal lies 17 meV per atom above another structure of this formula, one from OQMD in space group Ima2."]}, "run_times": {"this_property": ["HSE06 single point with band energies (10 atoms, 75 k-points, bands at 3 k-points): 9 s on 16 vCPUs (AMD EPYC).", "r²SCAN single point with independent-particle optics (10 atoms, 5×5×5 k-mesh, 90 bands, k·p interpolation between the k-points): 51 s on 4 vCPUs (Intel Xeon).", "r²SCAN single point with independent-particle optics (10 atoms, 5×5×5 k-mesh, 1 k-point for the optics, 35 empty bands): 19 s on 4 vCPUs (Intel Xeon).", "Together these used 7.1 vCPU-minutes."]}}